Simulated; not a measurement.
{"formula": "Cd5OS4", "space_group": "I-4m2", "property": "point defect", "of": {"defect": "In on Cd's site", "site": ["Cd", "4e", 0, 0, 0.2165]}, "method": {"name": "HSE06 supercell at one k-point, with the atoms held where r²SCAN left them after a search in PBEsol, and corrected for its size", "program": "VASP 6.6.1, with our DFT code for the band gap and the permittivities, and pydefect 0.10.1 for the correction"}, "notes": ["Only the nearest neighbours are listed, so longer bonds may be left out.", "A shallow level's depth isn't the hybrid's own, since the model takes its mass and permittivity from the study in r²SCAN.", "The remaining notes are on the crystal's structure and ground state.", "The gap of an oxide of Zn, Cd, In or tetravalent Sn in r²SCAN is often half the real one."], "caution": "Some of these results are doubtful; see the notes after them.", "structure": {"cell": {"a": 4.093, "c": 27.639}, "sites": [["Cd", "2a", 0, 0, 0], ["Cd", "4e", 0, 0, 0.2165], ["Cd", "4e", 0, 0, 0.3913], ["O", "2c", 0, 0.5, 0.25], ["S", "4f", 0, 0.5, 0.0543], ["S", "4f", 0, 0.5, 0.6627]], "relaxed_in": "r²SCAN", "starting_structure": "a calculated one, made by putting other elements into a structure from the Materials Project or the Crystallography Open Database and relaxing it with the learned potential PET-OMat"}, "values": {"host_band_gap_eV": 1.74, "stable_charges": [1, 0], "transition_levels": [{"charges": "+1/0", "above_valence_band_eV": 1.72, "below_conduction_band_eV": 0.02, "kind": "shallow donor"}]}, "ground_state": {"method": "r²SCAN", "program": "our DFT code", "energy_above_hull_meV_per_atom": 48, "magnetic_order": "none"}, "notes_on_the_results": {"notes": ["Charges from +1 to −1 were calculated, in a supercell of 90 atoms whose images lie 12.3 Å apart. There, at one mean-value k-point, away from Γ, VASP relaxed ten defect structures with PBEsol, and then, with r²SCAN, the best at each charge that the defect held. A relaxation stops, often at its first step in the second functional, once it is predicted to gain under 4 meV more in the first or 8 meV in the second, and that gain is counted. One that runs out of steps may have up to 50 meV left. The size correction (after Kumagai and Oba) uses a static permittivity of 9.7 to 10.2 by axis. Of three sites it is on the one that is lowest at a charge of +1, by 0.41 and 0.43 eV in PBEsol. Its other charges were started only there, and on another site its levels may differ.", "VASP then ran HSE06 on two of the defect's structures and on the perfect cell, with the atoms held. Those are the states that were stable in r²SCAN or might become so, and the hybrid hasn't tested any other charge. The valence-band top is the perfect cell's highest level, moved by r²SCAN's step from its k-point to the true top, and the gap of 1.7 eV is HSE06's by our DFT code.", "As the Fermi level rises through the gap, the defect's charge goes from +1 to 0. (+1/0) is shallow: no deeper state of its electron was found, and a hydrogen-like model with a calculated band mass of 0.16 free-electron masses binds it by roughly 0.022 eV. No negative state was found to be stable in the gap.", "Counting from the valence-band top, the study from r²SCAN's energies, in the same gap, has (+1/0) shallow, about 0.022 eV from the conduction-band bottom by a hydrogen-like model.", "At a charge of +1, it has 2 O at 2.11 Å and 2 S at 2.44 Å, where Cd had 2 O at 2.25 Å and 2 S at 2.53 Å.", "At a charge of −1 the extra electrons spread widely from each of the search's usual starting structures that settled in PBEsol, whose conduction band lies too low. So three distorted starting structures were relaxed again at a k-point where that band lies 0.71 eV higher. None gave a settled structure with those electrons localised in the gap. A DX centre isn't ruled out."], "on_the_method": {"known_error": "Twenty donors' levels were 0.13 eV from measured ones on average, but the eight deeper than 0.1 eV were 0.3 off and the worst 1.2."}}, "run_times": {"this_property": ["Our DFT code, r²SCAN single point (10 atoms, 49 k-points): 9 s on 4 vCPUs (AMD EPYC).", "Our DFT code, HSE06 single point with band energies (10 atoms, 81 k-points, bands at 1 k-point): 65 s on 16 vCPUs (AMD EPYC).", "Our DFT code, r²SCAN single point with band energies (10 atoms, 147 k-points, bands at 4 k-points): 14 s on 4 vCPUs (AMD EPYC).", "Our DFT code, r²SCAN DFPT Γ-point phonons, permittivity and Born charges with their ground state (10 atoms, 128 k-points, further k-points of its own for the field's response): 92 s on 16 vCPUs (AMD EPYC).", "pydefect, finite-size charge corrections, 10 runs: 2 to 3 s each on 4 vCPUs (AMD EPYC), summing to 27 s.", "Its runs, timed or not, include those on the perfect crystal, and the semilocal search for the defect's structures."]}}